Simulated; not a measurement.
{"step": "CH3OH* + Cl* → CH3O* + HCl*", "covered_by": "Cl*, 6 in the cell, or 5.6 a nm²", "face": "Rh(211)", "about": "Part of a network of reactions for the thermal atomic layer deposition of Rh on itself. The slab was cut from the crystal at rev-vdW-DF2's lattice (a = 3.811 Å), and is 8.4 Å thick, with its lowest 50% of atoms held. It has (111) terraces three atoms wide, between (100) steps. In rev-vdW-DF2's tests of this slab with Cl, CO and an adatom, a finer k-mesh than the energies' moved an energy of adsorption by up to 0.02 eV (1.3%), a wider cell (where the site was the same) by 0.006 eV (0.4%), and more held layers by 0.03 eV (1.7%), where the percentages are of those energies' mean size. The clean slab has no moment in rev-vdW-DF2, but r²SCAN+rVV10 has a magnetic state that is 2 meV an atom lower, which isn't used.", "method": "Plane-wave PAW DFT in our DFT code. rev-vdW-DF2 made the structures and vibrations, from starts that learned potentials proposed, and r²SCAN+rVV10, optB88-vdW and RPBE are single points on those structures. optB88-vdW is close kin to rev-vdW-DF2, so their agreement shows little. RPBE has no dispersion, so it binds large fragments too weakly, to the slab and to each other. A star marks what is adsorbed. Energies are electronic, with no zero-point energy unless they say so. PET-MAD ran with D3 dispersion. The slab is Rh72, with its lowest 36 atoms held, in a cell of 1.07 nm² by 25 Å, with a dipole correction. Its k-mesh is 2×2 shifted for structures and 3×3 for energies, which are extrapolated from a Gaussian smearing of 0.2 eV. Each energy had a search for lower electronic states. rev-vdW-DF2's also tested for a magnet, and the other methods have spin only where it found one. In a bond or a structure the slab's atoms are marked (s) and the layer's (l), and z is from the slab's highest atom under the layer alone. Atoms count as bonded within 1.22 times the sum of their covalent radii plus 0.1 Å, and hollows of different stacking aren't told apart. Wavenumbers are with the slab held still, so by the reduced mass the stretch of a bond to one of its atoms is too low, by up to about half where that atom is much the lighter. The layer is held still too, so the stretch of a heavy atom's bond to one of its light atoms can be several times too low. The layer's copies are spectators, and whatever the equation names is added to them. Every structure has that same count, which stay whole on the slab but are arranged anew, and its energy is taken against the layer alone, as its own search arranged it, which needn't be the lowest way. What is added can squeeze the spectators into the rest of a small cell, which can cost more than on a wide face at this coverage. Only a metal atom that is added, bare or in a complex, may bond to spectators, and not if one of its ligands is their like. Any other bond to one counts as another species, and so as another step. Whether such a layer would form, or last at a process's temperature, isn't tested here. Each reactant and product is at its lowest found, in a cell of its own with the whole layer.", "the_layer_alone_in_rev-vdW-DF2": {"copies_by_their_bonds": {"Cl to 3 Rh": 3, "Cl to 2 Rh": 3}}, "search": "The learned potential PET-MAD began 18 scans and 40 guesses with the bonds half made, tried tops in 48 further arrangements of the spectators, and refined the lowest. DFT tried 2 of its lowest paths, and a lower one may exist. Moves between sites, of the spectators too, are taken to be faster than the step.", "known_errors": ["Against 15 barriers of small molecules on Ru, Rh, Ir and NiAl, derived from measurements (three are those of functionals that match molecular beams, one of them RPBE), the mean absolute error was 0.41 eV (46% of the mean size) in rev-vdW-DF2, 0.50 (55%) in r²SCAN+rVV10, 0.35 (39%) in optB88-vdW and 0.16 (18%) in RPBE. On average rev-vdW-DF2 put the 7 from the gas 0.56 eV (77%) too low, the 5 splittings on the surface 0.29 eV (31%) too low and the 3 recombinations 0.28 eV (22%) too high. In rev-vdW-DF2, 29 differences between them of over 0.2 eV (0.87 on average) were 58% off, and 86% had the right sign. So rev-vdW-DF2 missed our pass mark (0.2 eV and 25%, with differences under 50% off and 85% right in sign). RPBE met it. Trends between faces are barely tested. No measured case had a halogen, a precursor or a large ligand, or was on Mo or a silicide.", "That check is of clean faces. Among spectators only two values were checked, water's binding among O on Ru and CO's barrier to burning among O on Rh (with 0.44 of a layer, against the measured 0.5), and the mean absolute error was 0.18 eV (20% of the mean size) in rev-vdW-DF2, 0.33 (37%) in r²SCAN+rVV10, 0.18 (21%) in optB88-vdW and 0.27 (30%) in RPBE. These are too few for a pass.", "A lower arrangement may exist. A fragment that is no step's reactant has seldom had such a start.", "Of 161 random states and tops on covered faces, a search twice as long from another seed found one lower by over 0.1 eV for 29 (18%), by 1.12 eV at most, and only a higher one for 25. It found one for 1 of the 2 that had none.", "In 14 random cases with no spin in the narrower cells, VASP's r²SCAN+rVV10 gave the saddles' heights over their two ends within 0.008 eV of this program's on average (1.0% of their mean size), and 0.04 eV at worst."], "outcome": "The top is a saddle that was converged on DFT's forces, with a negative curvature along its mode. DFT relaxations from its two sides gave the structures before and after it. Those could stop at 0.05 eV/Å, so either may be a shelf and no true minimum.", "top_above_the_reactants_eV": {"covered": {"rev-vdW-DF2": 1.05, "r²SCAN+rVV10": 1.18, "optB88-vdW": 0.99, "RPBE": 1.0, "range": "0.19 eV, 18% of their mean size (0.19 eV without RPBE)"}}, "top_above_the_products_eV": {"covered": {"rev-vdW-DF2": 0.16, "r²SCAN+rVV10": 0.16, "optB88-vdW": 0.15, "RPBE": 0.27, "range": "0.12 eV, 65% of their mean size (0.01 eV without RPBE)"}}, "reaction_energy_eV": {"covered": {"rev-vdW-DF2": 0.89, "r²SCAN+rVV10": 1.02, "optB88-vdW": 0.84, "RPBE": 0.73, "range": "0.29 eV, 33% of their mean size (0.18 eV without RPBE)", "signs": "agree"}}, "rates": {"about": "By transition-state theory, at kT/h over the highest in free energy of the top and the two sides, with no tunnelling, diffusion or count of equivalent paths. Where two fragments meet, a constant is per site, and is to be multiplied by both coverages. The adsorbate's atoms vibrate harmonically on a rigid slab, with imaginary modes and those under 50 cm⁻¹ raised to that, which understates the entropy of what is loosely bound. They leave out the layer's own vibrations and the entropy of its arrangements.", "°C": [200, 300, 400], "forward": {"rev-vdW-DF2_zero_point_change_to_the_top_eV": -0.12, "rev-vdW-DF2_prefactor_over_the_top_at_300_°C_per_s": "2.8e+12", "log10_rate_constant_per_s": {"rev-vdW-DF2": [2.5, 4.3, 5.5], "r²SCAN+rVV10": [1.1, 3.1, 4.5], "optB88-vdW": [3.1, 4.8, 5.9], "RPBE": [3.0, 4.7, 5.9], "range": [2.0, 1.7, 1.4], "range_without_RPBE": [2.0, 1.7, 1.4]}}, "backward": {"rev-vdW-DF2_zero_point_change_to_the_top_eV": 0.0, "rev-vdW-DF2_prefactor_over_the_top_at_300_°C_per_s": "4.3e+12", "log10_rate_constant_per_s": {"rev-vdW-DF2": [11.0, 11.3, 11.5], "r²SCAN+rVV10": [10.9, 11.3, 11.5], "optB88-vdW": [11.1, 11.4, 11.6], "RPBE": [9.8, 10.3, 10.7], "range": [1.3, 1.1, 0.9], "range_without_RPBE": [0.2, 0.1, 0.1]}}}, "in_rev-vdW-DF2": {"apart": {"CH3OH*": "O to 1 Rh", "Cl*": "Cl to 2 Rh", "CH3O*": "O to 2 Rh", "HCl*": "Cl to 1 Rh"}, "along_the_path": {"before": {"eV_against_the_top_on_the_structures_mesh": -0.93, "parting_O5–H6_Å": 0.99, "forming_H6–Cl7_Å": 2.23, "bonded": "O to 1 Rh; Cl to 1 Rh"}, "top": {"eV_against_the_top_on_the_structures_mesh": 0.0, "parting_O5–H6_Å": 2.36, "forming_H6–Cl7_Å": 1.32, "bonded": "O to 2 Rh; Cl to 1 Rh"}, "after": {"eV_against_the_top_on_the_structures_mesh": -0.04, "parting_O5–H6_Å": 2.96, "forming_H6–Cl7_Å": 1.36, "bonded": "O to 2 Rh; Cl to 1 Rh"}}, "at_the_top": {"bonds_to_the_slab_Å": {"O5–Rh(s)": [2.01, 2.13], "Cl7–Rh(s)": [2.52]}, "own_bonds_Å": {"C1–H2": 1.1, "C1–H3": 1.1, "C1–H4": 1.1, "C1–O5": 1.43, "H6–Cl7": 1.32}, "bader_charge_e": -0.28, "bader_charges_e": {"C1": 0.46, "H2": 0.03, "H3": 0.03, "H4": 0.04, "O5": -0.93, "H6": 0.33, "Cl7": -0.24}, "work_function_eV": {"the_layer_alone": 5.68, "with_it": 5.27}, "wavenumbers_cm-1": "307i 74 97 118 138 148 165 224 317 412 540 961 1115 1121 1397 1418 1426 2565 2917 2994 3000", "to_the_nearest_spectators_Å": ["H6–Cl(l) 2.48", "H2–Cl(l) 2.97", "C1–Cl(l) 3.22"], "structure_Å": "C1 0.00 0.00 2.55; H2 0.60 0.79 2.07; H3 0.67 -0.73 3.03; H4 -0.67 0.45 3.30; O5 -0.80 -0.71 1.59; H6 -1.78 -2.81 2.04; Cl7 -3.03 -2.87 1.64; Rh(s) -1.92 0.26 0.06; Rh(s) 0.06 -1.42 -0.09; Rh(s) -2.46 -2.30 -0.75; Cl(l) 0.28 -4.09 1.53; Cl(l) 0.85 3.63 1.24; Cl(l) -2.24 2.08 1.52"}}, "notes": ["The clean face's top is no saddle."], "run_times": ["a search for a fragment's layers with the learned potential PET-MAD (90 atoms): 3,252 s on 16 vCPUs (AMD EPYC).", "anneals by molecular dynamics, and relaxations with a learned potential, and not DFT (78 atoms): 102 s on one shared H100.", "relaxations with a learned potential, and not DFT (78 atoms): 1 s on one shared H100.", "rev-vdW-DF2 relaxation of a slab in our DFT code, 4 runs (78 atoms): 85 to 139 s each on 16 vCPUs (AMD EPYC).", "rev-vdW-DF2 single point on a slab in our DFT code, with a search for lower electronic states, 3 runs (78 to 85 atoms): 26 to 346 s each on 16 vCPUs (AMD EPYC).", "a search for a fragment's poses with the learned potential PET-MAD (78 atoms): 266 s on 16 vCPUs (Intel Xeon).", "a search for a step's saddles with the learned potential PET-MAD, 2 runs (79 to 85 atoms): 2,384 to 3,345 s each on 16 vCPUs (Intel Xeon).", "a search for a fragment's poses among spectators with the learned potential PET-MAD (84 atoms): 523 s on 16 vCPUs (Intel Xeon).", "rev-vdW-DF2 search for a saddle and its ends in our DFT code, with the learned potential PET-MAD choosing the steps (85 atoms): 916 s on 16 vCPUs (AMD EPYC).", "r²SCAN+rVV10 single point on a slab in our DFT code, with a search for lower electronic states, 2 runs (78 to 85 atoms): 176 to 249 s each on 16 vCPUs (AMD EPYC).", "optB88-vdW single point on a slab in our DFT code, with a search for lower electronic states, 2 runs (78 to 85 atoms): 74 to 95 s each on 16 vCPUs (AMD EPYC, Intel Xeon).", "RPBE single point on a slab in our DFT code, with a search for lower electronic states, 2 runs (78 to 85 atoms): 56 to 60 s each on 16 vCPUs (AMD EPYC).", "rev-vdW-DF2 force constants of an adsorbate by finite differences in our DFT code, 2 runs (85 atoms): 428 to 516 s each on 16 vCPUs (AMD EPYC, Intel Xeon)."]}